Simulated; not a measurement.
{"formula": "C16H14CoN8", "space_group": "P2_1/c", "property": "band gap", "method": {"name": "HSE06, without phonons or spin–orbit coupling", "program": "dft", "known_error": "In our tests on 44 magnetic insulators of 3d metals, HSE06 missed the measured gap, mostly an edge of absorption, by 0.7 eV on average, and was usually too wide."}, "notes": ["HSE06 can open a false gap in a magnetic chalcogenide, pnictide or intermetallic compound of V, Cr, Fe, Co or Ni that is really a metal, or make a real gap far too wide: in one of our tests three times the measured one.", "Excitations within a partly filled d shell can absorb light far below this gap.", "The remaining notes are on the crystal's structure and ground state.", "r²SCAN+rVV10 can choose the wrong magnetic order, or give one to a crystal that really has none."], "caution": "The crystal's structure or ground state is in some doubt; see the notes after the results.", "values": {"band_gap_eV": 3.64, "gap_type": "direct", "valence_top_at": "Γ", "conduction_bottom_at": "Γ", "least_direct_gap_eV": 3.64}, "structure": {"cell": {"a": 8.95, "b": 12.81, "c": 7.273, "beta": 101.58}, "sites": [["Co", "2a", 0, 0, 0], ["C", "4e", 0.1032, 0.2262, 0.0387], ["C", "4e", 0.1681, 0.5984, 0.8929], ["C", "4e", 0.1813, 0.596, 0.205], ["C", "4e", 0.1985, 0.1886, 0.5837], ["C", "4e", 0.3032, 0.112, 0.1183], ["C", "4e", 0.3542, 0.2041, 0.6502], ["C", "4e", 0.4059, 0.1929, 0.1666], ["C", "4e", 0.4619, 0.1148, 0.6995], ["N", "4e", 0.1166, 0.5769, 0.7372], ["N", "4e", 0.1448, 0.5706, 0.3439], ["N", "4e", 0.1539, 0.1278, 0.0558], ["N", "4e", 0.2331, 0.6276, 0.0605], ["H", "4e", 0.0185, 0.735, 0.5121], ["H", "4e", 0.1509, 0.1104, 0.5697], ["H", "4e", 0.3391, 0.0312, 0.1296], ["H", "4e", 0.4079, 0.0505, 0.76], ["H", "4e", 0.497, 0.0856, 0.5731], ["H", "4e", 0.4351, 0.6387, 0.702], ["H", "4e", 0.5254, 0.1761, 0.2198]], "relaxed_in": "r²SCAN+rVV10", "starting_structure": "a measured one from the Crystallography Open Database"}, "ground_state": {"method": "r²SCAN+rVV10", "program": "dft", "energy_above_hull_meV_per_atom": 227, "band_gap_eV": 1.29, "magnetic_order": "ferromagnetic", "kind_of_order_is_decided_in_this_method": false}, "notes_on_the_results": {"notes": ["Both edges belong to the minority spin.", "The remaining notes are on the crystal's structure and ground state.", "The magnetic order is undecided, since the lowest states are too close to rank with confidence. The spins lie 7.3 Å or more apart and hardly couple, so they would be paramagnetic at all but the lowest temperatures.", "The gap depends on the order: in r²SCAN+rVV10 and on the same k-points, another state, with opposed spins and no net moment, has a gap that is 0.25 eV wider."]}, "run_times": {"this_property": ["HSE06 single point with band energies (78 atoms, 12 k-points, bands at 6 k-points, spin-polarised): 1.8 min on 32 vCPUs (AMD EPYC)."]}}